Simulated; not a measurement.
{"material": "amorphous Al₅₅Si₄₅ oxynitride with 6% N", "nominal_atomic_percent": {"Al": 20.56, "N": 3.76, "O": 58.86, "Si": 16.82}, "how_its_cells_were_made": "The learned potential PET-MAD-S 1.6 cooled 6 melts of about 101 atoms (starting temperature 3600 to 4200 K) at 80 to 92 K/ps, with its pressure corrected to DFT's, to 45% of their starting temperature, and then to 300 K in a few ps. VASP, in r²SCAN+rVV10 without spin, then relaxed each glass's atoms and volume at 0 K. Springs kept the hot anions from pairing. So fast a quench leaves more disorder than a real glass has, and the composition may really crystallise or unmix.", "cell": "Number 5 of 6. One cell's values scatter about the glass's.", "atoms_in_the_cell": {"Al": 20, "N": 4, "O": 58, "Si": 17}, "structure": {"method": "A learned potential's quench, last relaxed in r²SCAN+rVV10 by our DFT code.", "cubic_cell_side_angstrom": 10.614, "positions_angstrom": {"Al": [[0.77, 1.04, 9.18], [1.16, 4.05, 3.05], [7.9, 6.34, 3.71], [6.47, 6.66, 6.43], [10.43, 1.44, 1.8], [2.55, 8.09, 9.62], [10.14, 8.34, 3.21], [7.61, 3.57, 7.36], [0.52, 5.8, 5.52], [9.29, 3.52, 3.85], [5.33, 4.12, 5.68], [9.24, 7.08, 0.71], [7.0, 8.14, 1.81], [9.07, 7.63, 6.23], [6.11, 0.54, 0.92], [3.24, 7.48, 6.59], [5.25, 3.51, 1.66], [10.48, 6.56, 8.61], [7.9, 0.28, 3.24], [8.87, 0.41, 10.37]], "N": [[2.3, 9.45, 0.28], [0.82, 0.73, 3.34], [5.42, 10.43, 7.16], [10.56, 4.86, 9.08]], "O": [[1.92, 7.03, 0.31], [5.26, 5.78, 4.93], [3.83, 7.27, 3.25], [8.03, 4.66, 3.77], [8.04, 10.52, 6.43], [8.61, 7.53, 2.54], [6.33, 6.93, 2.89], [9.27, 3.11, 0.08], [10.16, 6.42, 6.89], [9.32, 9.86, 3.95], [10.16, 7.27, 4.64], [7.3, 1.43, 10.5], [5.63, 1.69, 2.26], [1.49, 8.2, 2.91], [1.74, 5.63, 2.7], [8.11, 9.56, 9.91], [10.49, 0.74, 6.02], [1.12, 7.84, 8.53], [9.49, 0.7, 8.58], [7.75, 7.55, 7.62], [9.28, 7.38, 9.55], [2.04, 8.72, 6.19], [2.47, 1.46, 9.95], [6.45, 0.56, 4.52], [0.01, 0.8, 0.16], [1.26, 4.49, 6.8], [6.76, 2.23, 6.61], [5.06, 7.76, 6.63], [7.66, 7.19, 5.22], [2.18, 6.5, 5.11], [9.94, 5.52, 1.0], [0.08, 4.44, 4.47], [6.82, 3.78, 1.03], [3.99, 3.17, 0.54], [3.76, 0.83, 4.11], [4.69, 4.89, 2.49], [2.87, 3.94, 8.94], [6.02, 8.38, 9.1], [2.41, 2.95, 3.44], [6.76, 9.86, 2.08], [10.03, 9.08, 6.98], [0.73, 2.47, 8.27], [10.41, 8.42, 1.3], [3.6, 8.62, 8.35], [8.81, 0.69, 1.76], [5.4, 3.0, 4.38], [8.94, 1.71, 4.16], [1.28, 3.59, 0.46], [3.06, 6.14, 7.66], [7.42, 7.36, 0.31], [4.69, 0.09, 0.1], [10.36, 3.11, 2.44], [9.3, 3.61, 6.91], [3.86, 3.85, 6.51], [6.61, 4.9, 6.72], [1.34, 10.38, 8.19], [2.83, 0.98, 1.78], [7.33, 3.68, 9.04]], "Si": [[5.22, 1.51, 3.88], [7.64, 3.09, 10.47], [2.3, 6.85, 3.51], [9.46, 0.07, 7.11], [1.44, 8.32, 1.18], [5.14, 8.99, 7.87], [7.66, 8.1, 9.31], [2.67, 3.12, 10.29], [1.09, 9.06, 7.4], [6.56, 0.64, 6.37], [3.12, 0.29, 0.37], [10.2, 0.64, 4.44], [2.43, 1.36, 3.28], [4.99, 6.13, 3.38], [10.42, 4.31, 0.04], [0.05, 3.79, 7.77], [2.83, 4.57, 7.47]]}}, "density": {"method": "The volume that VASP's r²SCAN+rVV10 gave after the learned potential's quench.", "known_error": "It was 4% from the measured density (root mean square) in 45 oxide glasses and dense films.", "g_per_cm3": 2.78}, "thermal_conductivity": {"method": "Calculated by the harmonic theory of Allen and Feldman, in r²SCAN+rVV10 without spin, by our plane-wave PAW DFT code. That relaxed the cell's atoms again at its volume, to 0.003 eV/Å, and found its force constants by perturbation theory, at 500 eV and Γ. They were interpolated to 4×4×4 wavevectors, with the long-ranged forces of the Born charges. A mode's diffusivity sums its couplings to the others by the heat flux, and we gave that sum's delta function a Gaussian's standard deviation of 1.6 meV, which is four spacings of the lower half of the modes. The modes have Bose–Einstein statistics, and the structure is frozen at every temperature. Anharmonicity, the long free paths of sound waves, any electrons' heat and a film's interfaces are left out.", "known_error": "It usually reads low, and it failed its check on films. For about 55 bulk oxide glasses at room temperature, it gave a median 0.8 of the measured value, and 0.65 to 1.1 for eight in ten. About a quarter of those were measured as diffusivities, which we multiplied by our own heat capacities. For 19 oxide and nitride films the median was 0.8 too, but that range was 0.5 to 1.6, and it predicted the changes between one laboratory's films no better than assuming none. In–Zn and In–Ga–Zn oxides read 0.45 to 0.75, and no oxide of Hf or Zr could be checked. Other temperatures are nearly unchecked, and the cold values can be much lower still, as Si₃N₄'s was at 100 K.", "at_300_k_w_per_m_k": 1.15, "along_x_y_and_z_at_300_k_w_per_m_k": [1.31, 1.03, 1.11], "by_temperature_w_per_m_k": {"100 K": 0.478, "150 K": 0.724, "200 K": 0.909, "250 K": 1.05, "300 K": 1.15, "400 K": 1.28, "500 K": 1.36, "600 K": 1.41}}, "dielectric_response": {"method": "Perturbation theory in r²SCAN+rVV10 by our DFT code, on a shifted 2×2×2 mesh, with the ions' part from the harmonic modes at Γ. One soft mode can dominate that part in a cell.", "known_error": "These weren't themselves checked against measurements. In 356 oxide cells both constants were a median 2% above those of a method in VASP, whose static constant erred by about 25% against measured oxides. That one was 1.6 to 1.8 times too high for five of nine films with much La or Zr, and only 0.4 to 0.6 of the four highest measured constants, those of Nb₂O₅, SrTa₂O₆, LaLuO₃ and a bismuth borate.", "electronic_dielectric_constant": 2.62, "static_dielectric_constant": 7.0, "mean_born_charges_e": {"Al": 2.78, "N": -2.0, "O": -1.76, "Si": 3.2}}, "run_times": ["r²SCAN+rVV10 relaxation, perturbation theory with a field and Allen–Feldman sums in our DFT code (99 atoms): 344 s on 16 vCPUs (AMD EPYC)."]}